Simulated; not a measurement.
{"formula": "Ba2TeSe2", "space_group": "I4/mmm", "property": "point defect", "of": {"defect": "P on Se's site"}, "method": {"name": "HSE06 supercell at one k-point, with the atoms held where r²SCAN+rVV10 left them after a search in PBEsol, and corrected for its size", "program": "VASP 6.6.1, with our DFT code for the band gap and the permittivities, and pydefect 0.10.1 for the correction", "known_error": "Only two deep acceptors' levels were checked, which were 0.06 and 0.13 eV deeper than measured; it binds localised holes less deeply than our study in r²SCAN, by up to 2 eV in the widest gaps."}, "notes": ["Charges from +1 to −1 were calculated, in a supercell of 50 atoms whose images lie 11.0 Å apart. There, at one mean-value k-point, away from Γ, VASP relaxed ten defect structures with PBEsol, and then, with r²SCAN+rVV10, the best at each charge that the defect held. A relaxation stops, often at its first step in the second functional, once it is predicted to gain under 4 meV more in the first or 8 meV in the second, and that gain is counted. One that runs out of steps may have up to 50 meV left. The size correction (after Kumagai and Oba) uses a static permittivity of 12 to 27 by axis.", "Each charge's spin was chosen at a k-point that splits degenerate levels, and in PBEsol unless another came close there, so a higher one may be the true one. Only the nearest neighbours are listed, so longer bonds may be left out.", "The remaining notes are on the crystal's structure and ground state.", "The gap in r²SCAN+rVV10 is typically 20 to 30% too narrow, by our tests."], "caution": "Some of these results are doubtful; see the notes after them.", "structure": {"cell": {"a": 4.527, "c": 16.624}, "sites": [["Ba", "4e", 0, 0, 0.3676], ["Te", "2a", 0, 0, 0], ["Se", "4e", 0, 0, 0.1709]], "relaxed_in": "r²SCAN+rVV10", "starting_structure": "a calculated one from the Alexandria database"}, "values": {"host_band_gap_eV": 1.97, "stable_charges": [1, 0, -1], "transition_levels": [{"charges": "+1/0", "above_valence_band_eV": 0.25, "below_conduction_band_eV": 1.72}, {"charges": "0/-1", "above_valence_band_eV": 0.61, "below_conduction_band_eV": 1.35}]}, "ground_state": {"method": "r²SCAN+rVV10", "program": "our DFT code", "energy_above_hull_meV_per_atom": 30, "magnetic_order": "none"}, "notes_on_the_results": {"notes": ["VASP then ran HSE06 on four of the defect's structures and on the perfect cell, with the atoms held. Those are the states that were stable in r²SCAN or might become so, and the hybrid hasn't tested any other charge. The valence-band top is the perfect cell's highest level, moved by r²SCAN's step from its k-point to the true top, and the gap of 2.0 eV is HSE06's by our DFT code. These values leave out spin–orbit coupling, which narrows the ground state's gap by 0.09 eV.", "As the Fermi level rises through the gap, the defect's charge goes from +1 to 0, then −1. (+1/0) lies 0.25 eV above the valence-band top and 1.72 eV below the conduction-band bottom. (0/−1) lies 0.61 eV above the valence-band top and 1.35 eV below the conduction-band bottom.", "Counting from the valence-band top, the study from r²SCAN+rVV10's energies, in the same gap, has (+1/0) unsettled at 0.20 eV; (0/−1) at 0.77 eV. That study's energy at a charge of 0 isn't plain r²SCAN's, whose self-interaction tends to spread a carrier. The trapped hole's energy is taken from its orbital, as calculated in the same structure without that carrier.", "At a charge of −1, it has 1 Te at 2.56 Å and 5 Ba at 3.05 to 3.20 Å, where Se had 1 Te at 2.84 Å and 5 Ba at 3.27 Å. At a charge of 0, with one unpaired electron and 55% of the atoms' spin on one P, it has 1 Te at 2.49 Å and 5 Ba at 3.25 to 3.33 Å, where Se had 1 Te at 2.84 Å and 5 Ba at 3.27 Å. At a charge of +1, with two unpaired electrons and 72% of the atoms' spin on one P and one Te, it has 1 Te at 2.44 Å and 5 Ba at 3.34 to 3.40 Å, where Se had 1 Te at 2.84 Å and 5 Ba at 3.27 Å.", "With self-interaction taken out, the study in r²SCAN traps a hole 0.77 eV from the valence-band top, at a charge of 0. Methods can differ by half an eV or more on such a carrier, even on one structure.", "At a charge of +1 at least one starting structure didn't settle, or rearranged the whole cell, and is left out."]}, "run_times": {"this_property": ["Our DFT code, r²SCAN single point, 2 runs (5 atoms): 6 s (75 k-points) and 6 s (243 k-points) on 4 vCPUs (AMD EPYC).", "Our DFT code, r²SCAN single point with band energies, 3 runs (5 atoms, 75 k-points): from 7 s (bands at 16 k-points) to 11 s (bands at 56 k-points) on 4 vCPUs (AMD EPYC), summing to 25 s.", "Our DFT code, HSE06 single point with band energies (5 atoms, 75 k-points, bands at 5 k-points): 60 s on 16 vCPUs (Intel Xeon).", "Our DFT code, r²SCAN single point with band energies (5 atoms, 147 k-points, bands at 4 k-points): 6 s on 4 vCPUs (Intel Xeon).", "Our DFT code, r²SCAN DFPT Γ-point phonons, permittivity and Born charges with their ground state (5 atoms, 100 k-points, 600-point k-mesh for the density and further k-points of its own for the field's response): 98 s on 4 vCPUs (Intel Xeon).", "pydefect, finite-size charge corrections, 33 runs: 2 to 8 s each on 4 vCPUs (AMD EPYC), summing to 2.4 min.", "Its runs, timed or not, include those on the perfect crystal, and the semilocal search for the defect's structures."]}}